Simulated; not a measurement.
{"guest": "P", "face": "Ru(0001)", "about": "P in place of Ru, from the face inwards. That bears on whether it gathers at the face of a growing film of Ru, or is buried in it. The face was cut from the crystal with a = 2.71, c = 4.28 Å.", "method": "Plane-wave PAW DFT in VASP 6.6.1, with its usual datasets at 450 eV. rev-vdW-DF2 made the structures, from the proposals of the learned potential PET-MAD. RPBE, BEEF-vdW and r²SCAN+rVV10 are single points on those, with all lengths scaled to each one's own lattice. The face is an ideal one, in a small cell with no other defect, and energies are electronic unless they say otherwise. The slab is Ru54, 10.6 Å thick with its lowest 18 atoms held, in a cell of 0.57 nm² by 24.2 Å. Its k-mesh is 3×3 for structures and 4×4 shifted for energies, which are extrapolated from a Gaussian smearing of 0.2 eV, and have a dipole correction. The slab's runs have no spin, and each state was tested for a magnet from one start in rev-vdW-DF2. Against rev-vdW-DF2's, lengths are +0.9% in RPBE, +0.8% in BEEF-vdW, -0.3% in r²SCAN+rVV10. The guest is counted from PH3 less 3/2 H2, in the gas, and the atom that it replaces from solid Ru.", "search": "One Ru atom was replaced in each of 3 of its planes. At each site, PET-MAD relaxed 32 starts up to 1.5 Å off the site, and DFT the lowest one or two that stayed within 2.4 Å of it and left the other atoms on theirs. Any structure in which whole planes of the film had slid was set aside, even if lower, since these values are for the unfaulted film. The guest may be lower between the atoms, on top of the face, or where a neighbour has filled the site, none of which is sought here, and nor is any barrier.", "known_errors": ["Our check against measurements, mostly quoted ones, had only lone atoms in pure metals, with no halogen and only two on a lattice site. It added the interstitials' zero-point energies. For the deepest H's energy against the enthalpy of solution in the bulk, in 14 cases (H), rev-vdW-DF2 was off by a mean 0.11 eV (24% of their mean size), and by 21% in the changes between them, which met our mark. The first figure is 42% in RPBE, 52% in BEEF-vdW and 23% in r²SCAN+rVV10. For the face's state against the deepest, beside the enthalpy of segregation, in 15 cases (C, S, Si and H), rev-vdW-DF2 was off by a mean 0.29 eV (23% of their mean size), and by 56% in the changes between them, which missed our mark. The first figure is 25% in RPBE, 25% in BEEF-vdW and 30% in r²SCAN+rVV10. Those on a lattice site were off by 0.70 eV (50%) and 0.75 eV (79%), against measurements that we had marked beforehand as weak.", "In random samples, the differences between a case's states and tops moved by a mean 0.01 eV (1% of their mean size) and at most 0.10 eV, in 174 cases, with two more k-points each way in rev-vdW-DF2. Lone atoms' formation energies then moved by a mean 0.01 eV (1% of their mean size) and at most 0.14 eV, in 171 cases. The Bader charges' grid wasn't tested.", "Our DFT code, a second code with its own datasets, differed on the energies between states and tops by a mean 0.02 eV (1% of their mean size) and at most 0.14 eV, in 122 cases, and in r²SCAN+rVV10 by a mean 0.02 eV (1% of their mean size) and at most 0.15 eV, in 122 cases. It didn't repeat the formation energies.", "On lattice sites, a larger slab moved those differences in rev-vdW-DF2 by a mean 0.11 eV (13% of their mean size) and at most 0.53 eV, in 18 cases, and the formation energies by a mean 0.09 eV (5% of their mean size) and at most 0.59 eV, in 20 cases.", "Between the atoms, a larger slab moved those differences in rev-vdW-DF2 by a mean 0.08 eV (4% of their mean size) and at most 0.37 eV, in 9 cases, and the formation energies by a mean 0.05 eV (4% of their mean size) and at most 0.20 eV, in 9 cases.", "With three times the starts, on the same potential, 1 of 119 states and 1 of 15 tops were new or over 0.05 eV lower."], "sites": [{"site_under_the_outermost_atoms_Å": 0.0, "the_guest_lies": "in the site", "formation_energy_eV": {"rev-vdW-DF2": -1.7, "RPBE": -1.16, "BEEF-vdW": -1.5, "r²SCAN+rVV10": -1.68, "range": "0.54 eV, 36% of their mean size", "signs": "agree"}, "energy_over_that_at_4.2_Å_eV": {"rev-vdW-DF2": -1.96, "RPBE": -1.89, "BEEF-vdW": -1.87, "r²SCAN+rVV10": -2.12, "range": "0.25 eV, 13% of their mean size", "signs": "agree"}, "in_rev-vdW-DF2": {"move_off_the_site_Å": 0.14, "height_over_the_clean_face's_outermost_atoms_Å": -0.14, "nearest_neighbours_Å": {"Ru": [2.5, 2.5, 2.5, 2.77, 2.77, 2.77, 2.77, 2.77, 2.77]}, "bader_charge_e": -0.35, "largest_move_of_a_film_atom_Å": 0.06, "it_and_its_neighbours_Å": "P 0.00 0.00 -0.14; Ru 1.36 0.78 -2.08; Ru 0.00 -1.57 -2.08; Ru -1.36 0.78 -2.08; Ru 1.38 2.39 0.02; Ru 2.76 0.00 0.02; Ru -1.39 2.39 0.02; Ru 1.38 -2.40 0.02; Ru -2.77 0.00 0.02; Ru -1.38 -2.40 0.02"}}, {"site_under_the_outermost_atoms_Å": 2.1, "the_guest_lies": "in the site", "formation_energy_eV": {"rev-vdW-DF2": 0.0, "RPBE": 0.44, "BEEF-vdW": 0.08, "r²SCAN+rVV10": 0.1, "range": "0.44 eV, 284% of their mean size", "signs": "too near zero to tell"}, "energy_over_that_at_4.2_Å_eV": {"rev-vdW-DF2": -0.27, "RPBE": -0.29, "BEEF-vdW": -0.29, "r²SCAN+rVV10": -0.33, "range": "0.06 eV, 20% of their mean size", "signs": "agree"}, "in_rev-vdW-DF2": {"move_off_the_site_Å": 0.02, "height_over_the_clean_face's_outermost_atoms_Å": -2.08, "nearest_neighbours_Å": {"Ru": [2.51, 2.51, 2.51, 2.6, 2.6, 2.6, 2.76, 2.76, 2.76, 2.76, 2.76, 2.76]}, "bader_charge_e": -0.16, "largest_move_of_a_film_atom_Å": 0.1, "it_and_its_neighbours_Å": "P 0.00 0.00 -2.08; Ru 1.34 -0.77 -0.09; Ru 0.00 1.54 -0.09; Ru -1.34 -0.77 -0.09; Ru 1.35 -0.78 -4.16; Ru -1.35 -0.78 -4.16; Ru 0.00 1.55 -4.16; Ru 1.39 2.38 -2.08; Ru 2.76 0.02 -2.08; Ru 1.37 -2.40 -2.08; Ru -1.39 2.38 -2.08; Ru -2.76 0.01 -2.08; Ru -1.37 -2.40 -2.08"}}, {"site_under_the_outermost_atoms_Å": 4.2, "the_guest_lies": "in the site", "formation_energy_eV": {"rev-vdW-DF2": 0.27, "RPBE": 0.73, "BEEF-vdW": 0.37, "r²SCAN+rVV10": 0.43, "range": "0.46 eV, 102% of their mean size", "signs": "agree"}, "in_rev-vdW-DF2": {"move_off_the_site_Å": 0.02, "height_over_the_clean_face's_outermost_atoms_Å": -4.21, "nearest_neighbours_Å": {"Ru": [2.63, 2.63, 2.63, 2.64, 2.64, 2.64, 2.75, 2.75, 2.75, 2.75, 2.75, 2.75]}, "bader_charge_e": -0.3, "largest_move_of_a_film_atom_Å": 0.04, "it_and_its_neighbours_Å": "P 0.00 0.00 -4.21; Ru -1.33 0.77 -2.08; Ru 0.00 -1.54 -2.08; Ru 1.34 0.77 -2.08; Ru 0.00 -1.55 -6.35; Ru -1.34 0.78 -6.35; Ru 1.34 0.78 -6.35; Ru -2.75 -0.01 -4.20; Ru -1.39 -2.37 -4.20; Ru -1.36 2.39 -4.20; Ru 1.36 2.39 -4.20; Ru 1.39 -2.37 -4.20; Ru 2.75 -0.01 -4.20"}}], "run_times": ["rev-vdW-DF2 single points on a crystal at several volumes in VASP (2 atoms): 370 s on 16 vCPUs (AMD EPYC).", "RPBE single points on a crystal at several volumes in VASP (2 atoms): 45 s on 16 vCPUs (AMD EPYC).", "BEEF-vdW single points on a crystal at several volumes in VASP (2 atoms): 384 s on 16 vCPUs (AMD EPYC).", "r²SCAN+rVV10 single points on a crystal at several volumes in VASP (2 atoms): 132 s on 16 vCPUs (AMD EPYC).", "a search with the learned potential PET-MAD, 4 runs (54 atoms): 34 to 67 s each on 16 vCPUs (AMD EPYC, Intel Xeon).", "rev-vdW-DF2 relaxation of a slab in VASP, with the learned potential PET-MAD choosing the steps, 5 runs (54 atoms): 1,009 to 1,553 s each on 16 vCPUs (AMD EPYC).", "rev-vdW-DF2 single point on a slab in VASP, with Bader's charges by critic2, 4 runs (54 atoms): 474 to 905 s each on 16 vCPUs (AMD EPYC, Intel Xeon).", "RPBE, BEEF-vdW and r²SCAN+rVV10 single points on a slab in VASP, 4 runs (54 atoms): 3,497 to 4,882 s each on 16 vCPUs (AMD EPYC, Intel Xeon).", "rev-vdW-DF2 test for spin in VASP, 4 runs (54 atoms): 2,033 to 2,640 s each on 16 vCPUs (AMD EPYC).", "rev-vdW-DF2 relaxation of a molecule, and its single points in four functionals, in VASP, 2 runs (2 to 4 atoms): 132 to 197 s each on 16 vCPUs (AMD EPYC)."]}